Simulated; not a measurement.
{"material": "amorphous In₈₅Zn₁₅ oxide", "nominal_atomic_percent": {"In": 35.05, "O": 58.76, "Zn": 6.19}, "how_its_cells_were_made": "The learned potential PET-MAD-S 1.6 cooled 6 melts of about 97 atoms (starting temperature 3100 to 3600 K) at 68 to 220 K/ps, with its pressure corrected to DFT's, to 45% of their starting temperature, and then to 300 K in a few ps. VASP, in r²SCAN+rVV10 without spin, then relaxed each glass's atoms and volume at 0 K. Springs kept the hot anions from pairing. So fast a quench leaves more disorder than a real glass has, and the composition may really crystallise or unmix.", "cell": "Number 4 of 6. One cell's values scatter about the glass's.", "atoms_in_the_cell": {"In": 34, "O": 57, "Zn": 6}, "structure": {"method": "A learned potential's quench, last relaxed in r²SCAN+rVV10 by our DFT code.", "cubic_cell_side_angstrom": 10.888, "positions_angstrom": {"In": [[1.51, 10.58, 7.39], [3.86, 7.77, 7.13], [7.08, 5.43, 5.31], [5.36, 4.53, 1.97], [0.87, 5.91, 6.27], [10.26, 1.94, 9.63], [7.14, 10.04, 0.1], [1.89, 4.19, 3.64], [10.37, 6.34, 2.76], [0.43, 2.73, 6.67], [6.89, 2.39, 6.32], [3.86, 4.55, 6.67], [6.79, 7.86, 8.18], [4.35, 1.36, 0.96], [8.62, 10.69, 8.12], [8.66, 4.19, 0.52], [4.48, 7.96, 10.61], [4.54, 6.93, 4.03], [1.71, 8.34, 3.93], [7.38, 7.57, 2.44], [4.7, 9.62, 2.52], [5.69, 5.14, 9.66], [8.84, 5.15, 8.12], [9.27, 3.52, 4.39], [9.38, 8.06, 5.68], [4.35, 1.69, 4.38], [1.56, 9.4, 0.64], [7.16, 1.6, 2.97], [9.33, 7.59, 10.43], [5.04, 10.88, 8.29], [1.19, 7.47, 8.91], [9.93, 9.69, 2.53], [3.17, 2.47, 9.11], [1.5, 0.73, 3.7]], "O": [[2.73, 2.32, 3.21], [4.97, 6.98, 8.75], [3.18, 8.0, 5.25], [3.22, 0.82, 7.86], [4.3, 4.08, 8.61], [0.13, 8.9, 10.1], [5.56, 9.2, 6.95], [5.92, 8.37, 1.15], [4.57, 5.82, 0.49], [8.55, 3.01, 2.26], [6.28, 0.78, 4.77], [5.13, 1.52, 9.89], [1.16, 5.17, 1.79], [5.63, 9.48, 9.66], [10.38, 6.2, 9.24], [8.24, 8.95, 9.16], [8.93, 6.16, 1.22], [6.02, 8.61, 3.9], [0.19, 2.8, 3.68], [2.44, 6.18, 7.61], [4.75, 2.76, 6.07], [10.55, 2.94, 0.51], [2.52, 9.02, 8.22], [5.07, 6.08, 5.91], [3.68, 5.18, 3.13], [1.99, 4.06, 5.78], [0.53, 8.17, 2.1], [1.02, 6.3, 4.23], [6.36, 5.93, 3.25], [0.55, 0.19, 1.77], [3.46, 10.3, 0.83], [7.55, 6.24, 9.51], [9.01, 0.54, 3.28], [10.59, 0.42, 8.22], [1.09, 2.78, 8.66], [10.25, 4.54, 6.67], [7.12, 4.32, 7.19], [1.1, 0.96, 5.81], [2.93, 2.71, 0.25], [7.95, 6.91, 6.66], [7.17, 3.41, 4.51], [8.37, 0.76, 10.18], [0.28, 9.86, 4.36], [2.46, 7.56, 10.73], [9.06, 8.07, 3.64], [5.27, 2.52, 2.52], [8.7, 3.39, 9.4], [9.26, 2.04, 6.01], [6.14, 0.21, 1.66], [3.33, 7.94, 2.53], [6.56, 3.84, 0.23], [8.49, 9.93, 6.11], [0.21, 7.87, 6.76], [8.59, 8.91, 1.11], [9.1, 5.56, 4.32], [3.46, 10.7, 3.87], [6.89, 1.0, 7.86]], "Zn": [[9.71, 0.34, 5.17], [1.41, 3.64, 0.7], [6.53, 9.83, 5.34], [2.77, 6.3, 1.42], [10.19, 1.83, 2.09], [7.0, 2.18, 9.72]]}}, "density": {"method": "The volume that VASP's r²SCAN+rVV10 gave after the learned potential's quench.", "known_error": "It was 4% from the measured density (root mean square) in 45 oxide glasses and dense films.", "g_per_cm3": 6.7}, "thermal_conductivity": {"method": "Calculated by the harmonic theory of Allen and Feldman, in r²SCAN+rVV10 without spin, by our plane-wave PAW DFT code. That relaxed the cell's atoms again at its volume, to 0.003 eV/Å, and found its force constants by perturbation theory, at 500 eV and Γ. They were interpolated to 4×4×4 wavevectors, with the long-ranged forces of the Born charges. A mode's diffusivity sums its couplings to the others by the heat flux, and we gave that sum's delta function a Gaussian's standard deviation of 1 meV, which is four spacings of the lower half of the modes. The modes have Bose–Einstein statistics, and the structure is frozen at every temperature. Anharmonicity, the long free paths of sound waves, any electrons' heat and a film's interfaces are left out.", "known_error": "It usually reads low, and it failed its check on films. For about 55 bulk oxide glasses at room temperature, it gave a median 0.8 of the measured value, and 0.65 to 1.1 for eight in ten. About a quarter of those were measured as diffusivities, which we multiplied by our own heat capacities. For 19 oxide and nitride films the median was 0.8 too, but that range was 0.5 to 1.6, and it predicted the changes between one laboratory's films no better than assuming none. In–Zn and In–Ga–Zn oxides read 0.45 to 0.75, and no oxide of Hf or Zr could be checked. Other temperatures are nearly unchecked, and the cold values can be much lower still, as Si₃N₄'s was at 100 K.", "cautions": ["Some of these results are doubtful; see the notes after them."], "at_300_k_w_per_m_k": 0.792, "along_x_y_and_z_at_300_k_w_per_m_k": [0.875, 0.765, 0.735], "by_temperature_w_per_m_k": {"100 K": 0.457, "150 K": 0.593, "200 K": 0.686, "250 K": 0.749, "300 K": 0.792, "400 K": 0.842, "500 K": 0.869, "600 K": 0.885}, "notes_on_the_results": {"cautions": ["In this cell, some interpolated modes away from Γ are imaginary, and are left out."]}}, "dielectric_response": {"method": "Perturbation theory in r²SCAN+rVV10 by our DFT code, on a shifted 2×2×2 mesh, with the ions' part from the harmonic modes at Γ. One soft mode can dominate that part in a cell.", "known_error": "These weren't themselves checked against measurements. In 356 oxide cells both constants were a median 2% above those of a method in VASP, whose static constant erred by about 25% against measured oxides. That one was 1.6 to 1.8 times too high for five of nine films with much La or Zr, and only 0.4 to 0.6 of the four highest measured constants, those of Nb₂O₅, SrTa₂O₆, LaLuO₃ and a bismuth borate.", "electronic_dielectric_constant": 4.51, "static_dielectric_constant": 17.5, "mean_born_charges_e": {"In": 3.22, "O": -2.15, "Zn": 2.17}}, "notes_on_the_results": {"remarks": ["2 of the 6 melts showed Bragg peaks at first, and ended amorphous only when cooled again, faster."]}, "run_times": ["r²SCAN+rVV10 relaxation, perturbation theory with a field and Allen–Feldman sums in our DFT code (97 atoms): 625 s on 16 vCPUs (AMD EPYC)."]}